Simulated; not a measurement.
{"formula": "Cs2RhO3", "space_group": "Cmcm", "property": "orbital make-up of the electronic states", "method": {"name": "r²SCAN+rVV10, with Löwdin's projections of the states", "program": "our DFT code", "known_error": "In our tests on 61 crystals, our DFT code and VASP agreed within 0.05 eV on a centre and 1 point on a share nine times in ten, but another choice of orbitals often changes a share by 10 to 60% of itself, and typically moves a centre by 0.1 eV, or by 0.3 for an early metal's d and 0.7 for a metal's p."}, "notes": ["Our DFT code projects the states on free atoms' orbitals, made orthogonal by Löwdin's method, and our own script averages over energy, so counts and shares are approximate.", "A shell's centre is the mean energy of the middle 80% of its filled states, over all its element's atoms, and its marks are the means around their 10% and 90% points. Its count includes its share of the bonds, so a formally empty shell has one too.", "What a shell has below the lowest energy that is counted, as in the 2s bands of N, O and F, is left out, so its count can be short.", "Energies are from the valence-band top, and states are counted down to −12 eV, or −17 for Cs 5p. A shell may have gaps between its marks, so its centre is a mean and needn't be a level. Weight in a distant band can pull a mark far out, and the centre too.", "The shares of the highest filled and the lowest empty state are means over any states that are degenerate with them. Those within 0.3 eV can differ, since a flatter band nearby can outweigh that state.", "The rest of the states lies in shells that aren't named, such as most elements' outer s, or in no orbital, as between the atoms. Most metals' empty p shells aren't projected on, so their neighbours' counts and shares take in part of that weight.", "The empty d shell of Cs isn't projected on, so the other atoms' shares take in part of that weight.", "These states are calculated without spin–orbit coupling, which would split Cs 5p.", "The remaining notes are on the crystal's structure and ground state.", "Without a U, the gap in r²SCAN+rVV10 of a compound with moments on an open d shell can be several times too narrow.", "r²SCAN+rVV10 can choose the wrong magnetic order, or give one to a crystal that really has none."], "caution": "The crystal's structure or ground state is in some doubt; see the notes after the results.", "structure": {"cell": {"a": 6.651, "b": 11.852, "c": 8.138}, "sites": [["Cs", "4a", 0, 0, 0], ["Cs", "4c", 0, 0.3266, 0.25], ["Rh", "4c", 0, 0.6674, 0.25], ["O", "4c", 0, 0.8198, 0.25], ["O", "8g", 0.2402, 0.6052, 0.25]], "relaxed_in": "r²SCAN+rVV10", "starting_structure": "a calculated one from the Alexandria database"}, "values": {"filled_shells": {"Cs 5p": {"electrons_per_atom": 5.9, "centre_eV": -8.59, "lower_mark_eV": -9.1, "upper_mark_eV": -7.3}, "Rh 4d": {"electrons_per_atom": 7.0, "centre_eV": -4.0, "lower_mark_eV": -6.5, "upper_mark_eV": -0.5}, "O 2p": {"electrons_per_atom": 4.9, "centre_eV": -3.8, "lower_mark_eV": -6.5, "upper_mark_eV": -1.3}}, "shares_within_0.3_eV_of_the_valence_band_top_percent": {"O 2p": 53, "Rh 4d": 44, "the rest": 3}, "shares_within_0.3_eV_of_the_conduction_band_bottom_percent": {"Rh 4d": 51, "O 2p": 46, "the rest": 3}, "shares_of_the_highest_filled_state_percent": {"O 2p": 54, "Rh 4d": 43, "the rest": 3}, "shares_of_the_lowest_empty_state_percent": {"Rh 4d": 51, "O 2p": 46, "the rest": 3}}, "ground_state": {"method": "r²SCAN+rVV10", "program": "our DFT code", "energy_above_hull_meV_per_atom": 120, "magnetic_order": "antiferromagnetic", "kind_of_order_is_decided_in_this_method": false}, "notes_on_the_results": {"notes": ["The highest energy at which Cs 5p holds most of the states is −7.60 eV, and the next band begins 0.90 eV above that.", "The remaining notes are on the crystal's structure and ground state.", "The crystal's relaxation began in space group P6_3/mmc with 12 atoms in the primitive cell, and didn't keep that symmetry.", "Learned potentials relaxed some other structures of this formula and put them higher, and DFT didn't calculate them, so one may still be lower.", "Against the structure on which the magnetic orders were first compared, the lowest one's relaxation strains the crystal by up to 2.0% and shifts atoms by up to 0.19 Å.", "The ground state leaves out spin–orbit coupling, which is strong on Rh, and can change or remove the moments, and with them the order and any gap."]}, "run_times": {"this_property": ["Our DFT code, r²SCAN+rVV10 single point with density of states (24 atoms, 60 k-points, 315-point k-mesh for the density of states, spin-polarised): 6.5 min on 16 vCPUs (Intel Xeon)."]}}